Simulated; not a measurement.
{"formula": "NbV2Pd8", "space_group": "C2/m", "property": "magnetic ground state among collinear orders", "method": {"name": "r²SCAN", "program": "dft", "known_error": "On metals of V to Ni other than oxides and halides in our tests, it told rightly whether a magnet has a net moment or is an antiferromagnet in 82 of 96, made strong magnets' net moments 14% too large on average, and gave moments to 13 of 22 that have no magnetic order. Its competing phases and elements may have used any of our builds. Put on one zero, their energies agreed within 0.13 meV per atom in nine of ten, but about one magnetic run in fifty ended in another state."}, "notes": ["The moments are spins alone, and a site's is that within a sphere whose radius is about 0.4 of its atom's shortest bond.", "A label such as Pd1 counts that element's sites, in the structure's order.", "Plain r²SCAN's moments in the antiferromagnetic metals that we tested were about right where the measured ones are large, but 1 to 2 μB too high where those are about 2 μB or less. Plain r²SCAN also gives moments, small or large, to many metals that have no magnetic order."], "caution": "Some of these results are doubtful; see the notes after them.", "values": {"magnetic_order": "antiferromagnetic", "kind_of_order_is_decided_in_this_method": true, "net_moment_μB_per_formula_unit": 0.0, "site_moments_μB": {"Nb": [0.05, -0.05], "V": [1.74, -1.74], "Pd1": [0.03, -0.03], "Pd3": [0.04, -0.04]}, "list_of_orders": [{"order": "the ground state's order (spins opposed in half of the V–V pairs at 2.87 Å, half at 4.73 Å, none at 5.99 Å, all at 6.22 Å and half at 6.24 Å)", "energy_meV_per_magnetic_atom": -12.8}, {"order": "spins opposed in half of the V–V pairs at 2.87 Å, half at 4.73 Å, all at 5.99 Å, none at 6.22 Å and half at 6.24 Å", "energy_meV_per_magnetic_atom": -11.1}, {"order": "spins opposed in half of the V–V pairs at 2.87 Å, half at 4.73 Å, all at 5.99 Å, all at 6.22 Å and half at 6.24 Å", "energy_meV_per_magnetic_atom": -11.0}, {"order": "spins opposed in none of the V–V pairs at 2.87 Å, all at 4.73 Å, all at 5.99 Å, all at 6.22 Å and none at 6.24 Å", "energy_meV_per_magnetic_atom": -9.0}, {"order": "parallel spins", "energy_meV_per_magnetic_atom": 0}, {"order": "spins opposed in all of the V–V pairs at 2.87 Å, all at 4.73 Å, all at 5.99 Å, none at 6.22 Å and all at 6.24 Å", "energy_meV_per_magnetic_atom": 38}]}, "structure": {"cell": {"a": 14.042, "b": 3.912, "c": 6.23, "beta": 106.85}, "sites": [["Nb", "2a", 0, 0, 0], ["V", "4i", 0.2782, 0, 0.3571], ["Pd", "4i", 0.0991, 0, 0.4539], ["Pd", "4i", 0.1815, 0, 0.9167], ["Pd", "4i", 0.3598, 0, 0.809], ["Pd", "4i", 0.4555, 0, 0.2694]], "relaxed_in": "r²SCAN", "starting_structure": "a calculated one from the Alexandria database"}, "ground_state": {"method": "r²SCAN", "program": "dft", "energy_above_hull_meV_per_atom": 34}, "notes_on_the_results": {"notes": ["By their coarse meshes of k-points, the list's energies can be several meV off.", "Spins are opposed in half of the V–V pairs at 2.91 Å and in all at 3.91 Å. The spins form alternating (1 1 −1) layers, 3.3 Å apart.", "This is the lowest state found from 13 collinear starts. The list's distances and energies, per V, are from rougher runs with fewer k-points, on the structure relaxed from parallel spins. With the two compared states relaxed and with the full k-points, this state lies 19.5 meV per V below parallel spins. The list leaves out further states, from −8.7 up.", "By our own fit to the orders' energies, the couplings compete. So a non-collinear order, which this search leaves out, is likely to be lower.", "In its magnetic order, a distortion shifts atoms by up to 0.02 Å, which is averaged out in the structure that is given."]}}